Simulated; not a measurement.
{"formula": "Fe3Ge", "space_group": "Fm-3m", "property": "optical response and colour of a metal", "method": {"name": "r²SCAN", "program": "dft", "known_error": "In our tests on 21 metals, its reflectance near 633 nm missed the measured one by 4 percentage points in the median, but by 19 to 28 in copper, TiN and AuAl₂, and in an earlier test by 38 in VN."}, "notes": ["The spectrum is that of independent particles, without local fields or spin–orbit coupling. The free electrons' damping isn't calculated, but taken as 0.1 eV. The transitions between bands are smeared by 0.1 eV, and their lifetimes, which would smooth peaks and dips, are left out.", "A reflectance is a flat surface's at normal incidence, and the colour is that of its mirror reflection in daylight. They and ε are means over polarisations. The film is free-standing and has that mean ε, and the sunlight is AM1.5G. The sphere is far smaller than the wavelength, and a value for a range is a mean over photon energy.", "These are the figures of the magnetic order that is given, and can change much with that order. The plasma energy and colour can be far off if the moments are false.", "The lowest plasmon is taken as the first energy at which ε₁ rises through zero with an ε₂ under 2, or under 5 if that zero is sharp. The strongest peak of energy loss can lie far higher. Over 8 eV ε₁ often grazes zero, so the plasmon can be many eV wide, and another zero could have counted. Its energy hasn't been tested against measurement.", "The remaining notes are on the crystal's structure and ground state.", "A real form can lie above another if it is made at high pressure or temperature. DFT can also misrank two forms, as r²SCAN puts rutile above anatase, and hcp Co above bcc.", "r²SCAN puts the magnetic metals Cr, Fe and Co too low in energy beside many of their compounds, so one that has been made can seem unstable, most of all where that element is among its competing phases.", "r²SCAN can give a metal moments that are too large, or that the real one lacks, and can choose the wrong order."], "structure": {"cell": {"a": 5.753}, "sites": [["Fe", "4a", 0, 0, 0], ["Fe", "8c", 0.25, 0.25, 0.25], ["Ge", "4b", 0.5, 0.5, 0.5]], "relaxed_in": "r²SCAN", "starting_structure": "a calculated one from the Materials Project"}, "values": {"unscreened_plasma_energy_of_free_electrons_eV": 6.18, "lowest_plasmon_eV": 21.42, "interband_onset_eV": null, "reflectance_percent": {"450 nm": 51, "550 nm": 63, "633 nm": 62, "650 nm": 63}, "permittivity_at_633_nm": {"ε1": -5.7, "ε2": 25}, "interband_ε2": {"0.5 eV": 25, "0.75 eV": 5.4, "1 eV": 5.4, "1.25 eV": 11, "1.5 eV": 15, "2 eV": 24, "3 eV": 11, "5 eV": 6.7}, "plasmonic_quality_−ε1/ε2_at_633_nm": 0.23, "colour_CIELAB": {"L*": 82, "a*": -2, "b*": 9, "C*": 9}, "sunlight_absorbed_by_an_opaque_piece_percent": 39, "daylight_through_a_10_nm_film_percent": 21, "absorption_of_a_small_sphere_in_water_um2_per_um3": {"400 to 700 nm": 17, "700 to 1350 nm": 6.4}, "mean_interband_ε2_from_800_to_2500_nm": 9.8}, "ground_state": {"method": "r²SCAN", "program": "dft", "energy_above_hull_meV_per_atom": 65, "magnetic_order": "ferromagnetic"}, "notes_on_the_results": {"notes": ["The mean ε₁ first rises through zero at 1.29 eV, but with an ε₂ of 13 that is too damped to count as a plasmon. The lowest zero that is sharp, or has little loss, is the plasmon at 21.42 eV.", "Up to 8 eV, the mean ε₂ of the transitions between bands has local peaks of 38 at 1.8 eV and 8.2 at 6.7 eV. It is already over 1 at 0.3 eV, the lowest energy that is looked at, so no onset is given. A clear window, in which it stays under 1 just above the plasmon, is looked for only where the plasmon lies under 5 eV.", "Between 0.5 and 5 eV, a small sphere of it in water absorbs with its most prominent peak at 4.68 eV, where its cross-section for each volume is 64 μm² per μm³ and ε is −0.34 + 6.2i. The sphere's plasmon needs ε₁ near −3.5 and a small ε₂.", "The remaining notes are on the crystal's structure and ground state.", "The crystal lies 65 meV per atom above another structure of this formula, one from the Materials Project in space group Pm-3m."]}, "run_times": {"this_property": ["r²SCAN single point with independent-particle optics (4 atoms, 16×16×16 k-mesh, 32 empty bands, spin-polarised): 3.3 min on 4 vCPUs (AMD EPYC)."]}}